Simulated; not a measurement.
{"series": "XPS lines: the O vacancy in a stack of amorphous SiO₂ on monolayer MoS₂, by its depth at interface 1, monolayer MoS₂ under amorphous SiO₂", "what_changes": "its depth. The atom with the hole differs too, as each member says", "about": "These values are gathered from the members' own records, and the series may have further members that aren't given here. A pair of members is compared in the methods that have both. The methods disagree on it if two put it in opposite orders, each by more than any stated margin, and it's otherwise too close to tell if one is within that margin. Signs are counted likewise. A percentage is null where the mean size is within the margin. Agreement between methods doesn't show that they're right.", "quantities": [{"quantity": "the change that the defect makes in an atom's O 1s binding energy, in eV, with the defect in charge +2", "methods_and_checks": ["XPS binding energies by ΔSCF in VASP 6.6.1, with plane waves to 420 eV and PAW potentials, in the screened hybrid HSE06, the meta-GGA r²SCAN and the GGA PBEsol, each self-consistent. A binding energy is the total energy with one core electron taken from one atom, less the ground state's, with the atoms held. The valence electrons relax about the hole. The hole is spherical and has no spin, and the other core electrons are frozen, so there are no multiplets, spin–orbit splittings, satellites or widths. The structures were relaxed beforehand in our DFT code's HSE06 with D3(BJ). The runs have the one k-point (¼, ¼, ¼). The electron leaves the cell, and the hole's periodic images are removed by this study's own solution of Komsa and Pasquarello's model, with the layers' calculated optical permittivities. That leaves a lone hole at its nearest interface, with the thick layer on each side going on for ever, and with any layer of under 8.5 Å between them as it is. No layer has free carriers. That model has 1.6 Å of vacuum on each side of the monolayer, which best fitted the calculated potential about holes in such stacks. The defect has the lowest form that a search found near its site, from starts that were built by rule or proposed by learned potentials. It's named as it was built, and its bonds show what it became. Only a few of the added and near atoms have a hole. Most near ones were picked for a bond to an added atom or for the largest change of their potential in our DFT code, so they aren't typical. Each charge has the spin that a search for lower electronic states found in our DFT code, and keeps it with the hole. Of the charges that stayed at the defect, those given are up to three that HSE06 has lowest as the Fermi level crosses the gap of monolayer MoS₂, with the one at its top, and the neutral one of a bare O vacancy. None under −4 was tried, and those over +4 only for some impurities and added protons. The defect's own images are removed by that model too, with static permittivities, and its cell is lined up with the clean stack at the far atoms. Each binding energy is calculated as a difference from the same line in a gas, and put on an absolute scale by the measured O 1s at 539.9 eV in H₂O (as given in Huang, J. Chem. Theory Comput., 20, 7990, 2024). A shift uses no measured value. The valence edge of monolayer MoS₂ is the lone sheet's, at the layer's middle in the clean stack, in each functional's own bands, and a crystal's includes spin–orbit coupling. Its distance from this cell's last filled level is our DFT code's, with r²SCAN's for PBEsol. A measurement from the Fermi level is higher by that level's height over the edge. Against measurements, this study's HSE06 values (r²SCAN's at metals) were off on average by 0.32 eV (28.4%) in 55 shifts of atoms at interfaces or defects (with the right sign in 50 of the 51 of 0.3 eV or more), 0.33 eV (12.1%) in 16 shifts between layers (with the right sign in 16 of the 16 of 0.3 eV or more) and 0.42 eV (42% of a typical shift of 1 eV) in 38 lines counted from another element's or from a metal's Fermi level. Our marks are 25% with nine right signs in ten for each of the first two groups, and 0.5 eV for the third. By those, the first misses. Without GeO₂'s values, whose miss led us to change Ge's PAW file, the first group was 0.29 eV (26.6%) off, and the first misses. 49 more measured values have no calculated one. A measured peak's assignment to a bonding is itself often inferred, and some were measured on another shell, as Ga's and Ge's 3d. Of the shifts in the first two groups, O's 12 were 0.50 eV (32.1%) off. As a test of the frozen core, HSE06's shifts between gas molecules were set against all-electron ΔSCF in PySCF: O 1s was, on average over 15 shifts, 0.02 eV (1%) off. Each value is one atom's, in one small model, and atoms of one bonding differ by a few tenths of an eV in a glass. The core is frozen but for the hole."], "members": [{"member": "a vacancy of O (built at O149), 1.8 Å into the amorphous SiO₂ from interface 1: O112, 4.4 Å from the defect's centre, with bonds to three Si", "note": "With the defect in charge +2, the whole sheet has slid along the film, as only so small a cell allows.", "HSE06": 3.45, "r²SCAN": 3.39, "PBEsol": 3.28}, {"member": "a vacancy of O (built at O106), 2.7 Å into the amorphous SiO₂ from interface 1: O90, 5.0 Å from the defect's centre, with bonds to three Si", "note": "With the defect in charge +2, Si67 lies 1.8 Å from its own site in the clean stack; in a cell of twice the area, where it may have relaxed to another form, the potential at these atoms differs by up to 0.46 eV in our DFT code's HSE06. Going by the potential at this atom in our DFT code's HSE06, a cell of twice the area would add +0.12 eV to its line.", "HSE06": 3.54, "r²SCAN": 3.5, "PBEsol": 3.37}], "agreement": {"margin": 0.1, "all methods": {"on_each_member's_sign": {"agree": 2, "disagree": 0}, "on_each_pair's_order": {"agree": 0, "disagree": 0, "too_close_to_tell": 1}}, "r²SCAN against HSE06": {"on_each_member's_sign": {"agree": 2, "disagree": 0}, "on_each_pair's_order": {"agree": 0, "disagree": 0, "too_close_to_tell": 1}, "mean_difference": -0.05, "mean_absolute_difference_as_percent_of_the_mean_size": 1.4, "mean_absolute_difference_in_changes_between_members_as_percent_of_their_mean_size": null}, "PBEsol against HSE06": {"on_each_member's_sign": {"agree": 2, "disagree": 0}, "on_each_pair's_order": {"agree": 0, "disagree": 0, "too_close_to_tell": 1}, "mean_difference": -0.17, "mean_absolute_difference_as_percent_of_the_mean_size": 4.9, "mean_absolute_difference_in_changes_between_members_as_percent_of_their_mean_size": null}}}, {"quantity": "the change that the defect makes in an atom's O 1s binding energy, in eV, with the defect in charge 0", "methods_and_checks": ["XPS binding energies by ΔSCF in VASP 6.6.1, with plane waves to 420 eV and PAW potentials, in the screened hybrid HSE06, the meta-GGA r²SCAN and the GGA PBEsol, each self-consistent. A binding energy is the total energy with one core electron taken from one atom, less the ground state's, with the atoms held. The valence electrons relax about the hole. The hole is spherical and has no spin, and the other core electrons are frozen, so there are no multiplets, spin–orbit splittings, satellites or widths. The structures were relaxed beforehand in our DFT code's HSE06 with D3(BJ). The runs have the one k-point (¼, ¼, ¼). The electron leaves the cell, and the hole's periodic images are removed by this study's own solution of Komsa and Pasquarello's model, with the layers' calculated optical permittivities. That leaves a lone hole at its nearest interface, with the thick layer on each side going on for ever, and with any layer of under 8.5 Å between them as it is. No layer has free carriers. That model has 1.6 Å of vacuum on each side of the monolayer, which best fitted the calculated potential about holes in such stacks. The defect has the lowest form that a search found near its site, from starts that were built by rule or proposed by learned potentials. It's named as it was built, and its bonds show what it became. Only a few of the added and near atoms have a hole. Most near ones were picked for a bond to an added atom or for the largest change of their potential in our DFT code, so they aren't typical. Each charge has the spin that a search for lower electronic states found in our DFT code, and keeps it with the hole. Of the charges that stayed at the defect, those given are up to three that HSE06 has lowest as the Fermi level crosses the gap of monolayer MoS₂, with the one at its top, and the neutral one of a bare O vacancy. None under −4 was tried, and those over +4 only for some impurities and added protons. The defect's own images are removed by that model too, with static permittivities, and its cell is lined up with the clean stack at the far atoms. Each binding energy is calculated as a difference from the same line in a gas, and put on an absolute scale by the measured O 1s at 539.9 eV in H₂O (as given in Huang, J. Chem. Theory Comput., 20, 7990, 2024). A shift uses no measured value. The valence edge of monolayer MoS₂ is the lone sheet's, at the layer's middle in the clean stack, in each functional's own bands, and a crystal's includes spin–orbit coupling. Its distance from this cell's last filled level is our DFT code's, with r²SCAN's for PBEsol. A measurement from the Fermi level is higher by that level's height over the edge. Against measurements, this study's HSE06 values (r²SCAN's at metals) were off on average by 0.32 eV (28.4%) in 55 shifts of atoms at interfaces or defects (with the right sign in 50 of the 51 of 0.3 eV or more), 0.33 eV (12.1%) in 16 shifts between layers (with the right sign in 16 of the 16 of 0.3 eV or more) and 0.42 eV (42% of a typical shift of 1 eV) in 38 lines counted from another element's or from a metal's Fermi level. Our marks are 25% with nine right signs in ten for each of the first two groups, and 0.5 eV for the third. By those, the first misses. Without GeO₂'s values, whose miss led us to change Ge's PAW file, the first group was 0.29 eV (26.6%) off, and the first misses. 49 more measured values have no calculated one. A measured peak's assignment to a bonding is itself often inferred, and some were measured on another shell, as Ga's and Ge's 3d. Of the shifts in the first two groups, O's 12 were 0.50 eV (32.1%) off. As a test of the frozen core, HSE06's shifts between gas molecules were set against all-electron ΔSCF in PySCF: O 1s was, on average over 15 shifts, 0.02 eV (1%) off. Each value is one atom's, in one small model, and atoms of one bonding differ by a few tenths of an eV in a glass. The core is frozen but for the hole."], "members": [{"member": "a vacancy of O (built at O149), 1.8 Å into the amorphous SiO₂ from interface 1: O112, 5.3 Å from the defect's centre, with bonds to two Si", "HSE06": -0.09, "r²SCAN": -0.09, "PBEsol": -0.08}, {"member": "a vacancy of O (built at O106), 2.7 Å into the amorphous SiO₂ from interface 1: O90, 5.3 Å from the defect's centre, with bonds to two Si", "HSE06": 0.01, "r²SCAN": 0.01, "PBEsol": 0.01}, {"member": "a vacancy of O (built at O97), 7.6 Å into the amorphous SiO₂ from interface 1: O168, 2.7 Å from the defect's centre, with bonds to two Si", "HSE06": -0.37, "r²SCAN": -0.37, "PBEsol": -0.34}], "agreement": {"margin": 0.1, "all methods": {"on_each_member's_sign": {"agree": 1, "disagree": 0, "too_close_to_tell": 2}, "on_each_pair's_order": {"agree": 2, "disagree": 0, "too_close_to_tell": 1}}, "r²SCAN against HSE06": {"on_each_member's_sign": {"agree": 1, "disagree": 0, "too_close_to_tell": 2}, "on_each_pair's_order": {"agree": 2, "disagree": 0, "too_close_to_tell": 1}, "mean_difference": 0.0, "mean_absolute_difference_as_percent_of_the_mean_size": 0.0, "mean_absolute_difference_in_changes_between_members_as_percent_of_their_mean_size": 0.0}, "PBEsol against HSE06": {"on_each_member's_sign": {"agree": 1, "disagree": 0, "too_close_to_tell": 2}, "on_each_pair's_order": {"agree": 2, "disagree": 0, "too_close_to_tell": 1}, "mean_difference": 0.0133, "mean_absolute_difference_as_percent_of_the_mean_size": 8.5, "mean_absolute_difference_in_changes_between_members_as_percent_of_their_mean_size": 7.9}}}, {"quantity": "the change that the defect makes in an atom's Si 2p binding energy, in eV, with the defect in charge 0", "methods_and_checks": ["XPS binding energies by ΔSCF in VASP 6.6.1, with plane waves to 420 eV and PAW potentials, in the screened hybrid HSE06, the meta-GGA r²SCAN and the GGA PBEsol, each self-consistent. A binding energy is the total energy with one core electron taken from one atom, less the ground state's, with the atoms held. The valence electrons relax about the hole. The hole is spherical and has no spin, and the other core electrons are frozen, so there are no multiplets, spin–orbit splittings, satellites or widths. The structures were relaxed beforehand in our DFT code's HSE06 with D3(BJ). The runs have the one k-point (¼, ¼, ¼). The electron leaves the cell, and the hole's periodic images are removed by this study's own solution of Komsa and Pasquarello's model, with the layers' calculated optical permittivities. That leaves a lone hole at its nearest interface, with the thick layer on each side going on for ever, and with any layer of under 8.5 Å between them as it is. No layer has free carriers. That model has 1.6 Å of vacuum on each side of the monolayer, which best fitted the calculated potential about holes in such stacks. The defect has the lowest form that a search found near its site, from starts that were built by rule or proposed by learned potentials. It's named as it was built, and its bonds show what it became. Only a few of the added and near atoms have a hole. Most near ones were picked for a bond to an added atom or for the largest change of their potential in our DFT code, so they aren't typical. Each charge has the spin that a search for lower electronic states found in our DFT code, and keeps it with the hole. Of the charges that stayed at the defect, those given are up to three that HSE06 has lowest as the Fermi level crosses the gap of monolayer MoS₂, with the one at its top, and the neutral one of a bare O vacancy. None under −4 was tried, and those over +4 only for some impurities and added protons. The defect's own images are removed by that model too, with static permittivities, and its cell is lined up with the clean stack at the far atoms. Each binding energy is calculated as a difference from the same line in a gas, and put on an absolute scale by the measured Si 2p at 107.3 eV in SiH₄ (as given in Ozaki, arXiv:1607.05544, 2016). A shift uses no measured value. The valence edge of monolayer MoS₂ is the lone sheet's, at the layer's middle in the clean stack, in each functional's own bands, and a crystal's includes spin–orbit coupling. Its distance from this cell's last filled level is our DFT code's, with r²SCAN's for PBEsol. A measurement from the Fermi level is higher by that level's height over the edge. Against measurements, this study's HSE06 values (r²SCAN's at metals) were off on average by 0.32 eV (28.4%) in 55 shifts of atoms at interfaces or defects (with the right sign in 50 of the 51 of 0.3 eV or more), 0.33 eV (12.1%) in 16 shifts between layers (with the right sign in 16 of the 16 of 0.3 eV or more) and 0.42 eV (42% of a typical shift of 1 eV) in 38 lines counted from another element's or from a metal's Fermi level. Our marks are 25% with nine right signs in ten for each of the first two groups, and 0.5 eV for the third. By those, the first misses. Without GeO₂'s values, whose miss led us to change Ge's PAW file, the first group was 0.29 eV (26.6%) off, and the first misses. 49 more measured values have no calculated one. A measured peak's assignment to a bonding is itself often inferred, and some were measured on another shell, as Ga's and Ge's 3d. Of the shifts in the first two groups, Si's 36 were 0.20 eV (10.8%) off. As a test of the frozen core, HSE06's shifts between gas molecules were set against all-electron ΔSCF in PySCF: Si 2p was, on average over 5 shifts, 0.26 eV (12%) too large. Each value is one atom's, in one small model, and atoms of one bonding differ by a few tenths of an eV in a glass. The core is frozen but for the hole."], "members": [{"member": "a vacancy of O (built at O149), 1.8 Å into the amorphous SiO₂ from interface 1: Si71, 1.6 Å from the defect's centre, with bonds to three O and one Si", "HSE06": -0.81, "r²SCAN": -0.86, "PBEsol": -0.75}, {"member": "a vacancy of O (built at O149), 1.8 Å into the amorphous SiO₂ from interface 1: Si75, 1.3 Å from the defect's centre, with bonds to three O and one Si", "HSE06": -0.8, "r²SCAN": -0.85, "PBEsol": -0.75}, {"member": "a vacancy of O (built at O106), 2.7 Å into the amorphous SiO₂ from interface 1: Si67, 1.4 Å from the defect's centre, with bonds to three O and one Si", "HSE06": -0.54, "r²SCAN": -0.59, "PBEsol": -0.5}, {"member": "a vacancy of O (built at O106), 2.7 Å into the amorphous SiO₂ from interface 1: Si71, 1.4 Å from the defect's centre, with bonds to three O and one Si", "HSE06": -0.68, "r²SCAN": -0.73, "PBEsol": -0.63}, {"member": "a vacancy of O (built at O97), 7.6 Å into the amorphous SiO₂ from interface 1: Si55, 1.4 Å from the defect's centre, with bonds to three O and one Si", "HSE06": -0.69, "r²SCAN": -0.74, "PBEsol": -0.65}, {"member": "a vacancy of O (built at O97), 7.6 Å into the amorphous SiO₂ from interface 1: Si73, 1.4 Å from the defect's centre, with bonds to three O and one Si", "HSE06": -0.64, "r²SCAN": -0.7, "PBEsol": -0.6}], "agreement": {"margin": 0.1, "all methods": {"on_each_member's_sign": {"agree": 6, "disagree": 0}, "on_each_pair's_order": {"agree": 8, "disagree": 0, "too_close_to_tell": 7}}, "r²SCAN against HSE06": {"on_each_member's_sign": {"agree": 6, "disagree": 0}, "on_each_pair's_order": {"agree": 10, "disagree": 0, "too_close_to_tell": 5}, "mean_difference": -0.0517, "mean_absolute_difference_as_percent_of_the_mean_size": 7.5, "mean_absolute_difference_in_changes_between_members_as_percent_of_their_mean_size": 2.7}, "PBEsol against HSE06": {"on_each_member's_sign": {"agree": 6, "disagree": 0}, "on_each_pair's_order": {"agree": 8, "disagree": 0, "too_close_to_tell": 7}, "mean_difference": 0.0467, "mean_absolute_difference_as_percent_of_the_mean_size": 6.7, "mean_absolute_difference_in_changes_between_members_as_percent_of_their_mean_size": 7.6}}}, {"quantity": "the change that the defect makes in an atom's Si 2p binding energy, in eV, with the defect in charge +2", "methods_and_checks": ["XPS binding energies by ΔSCF in VASP 6.6.1, with plane waves to 420 eV and PAW potentials, in the screened hybrid HSE06, the meta-GGA r²SCAN and the GGA PBEsol, each self-consistent. A binding energy is the total energy with one core electron taken from one atom, less the ground state's, with the atoms held. The valence electrons relax about the hole. The hole is spherical and has no spin, and the other core electrons are frozen, so there are no multiplets, spin–orbit splittings, satellites or widths. The structures were relaxed beforehand in our DFT code's HSE06 with D3(BJ). The runs have the one k-point (¼, ¼, ¼). The electron leaves the cell, and the hole's periodic images are removed by this study's own solution of Komsa and Pasquarello's model, with the layers' calculated optical permittivities. That leaves a lone hole at its nearest interface, with the thick layer on each side going on for ever, and with any layer of under 8.5 Å between them as it is. No layer has free carriers. That model has 1.6 Å of vacuum on each side of the monolayer, which best fitted the calculated potential about holes in such stacks. The defect has the lowest form that a search found near its site, from starts that were built by rule or proposed by learned potentials. It's named as it was built, and its bonds show what it became. Only a few of the added and near atoms have a hole. Most near ones were picked for a bond to an added atom or for the largest change of their potential in our DFT code, so they aren't typical. Each charge has the spin that a search for lower electronic states found in our DFT code, and keeps it with the hole. Of the charges that stayed at the defect, those given are up to three that HSE06 has lowest as the Fermi level crosses the gap of monolayer MoS₂, with the one at its top, and the neutral one of a bare O vacancy. None under −4 was tried, and those over +4 only for some impurities and added protons. The defect's own images are removed by that model too, with static permittivities, and its cell is lined up with the clean stack at the far atoms. Each binding energy is calculated as a difference from the same line in a gas, and put on an absolute scale by the measured Si 2p at 107.3 eV in SiH₄ (as given in Ozaki, arXiv:1607.05544, 2016). A shift uses no measured value. The valence edge of monolayer MoS₂ is the lone sheet's, at the layer's middle in the clean stack, in each functional's own bands, and a crystal's includes spin–orbit coupling. Its distance from this cell's last filled level is our DFT code's, with r²SCAN's for PBEsol. A measurement from the Fermi level is higher by that level's height over the edge. Against measurements, this study's HSE06 values (r²SCAN's at metals) were off on average by 0.32 eV (28.4%) in 55 shifts of atoms at interfaces or defects (with the right sign in 50 of the 51 of 0.3 eV or more), 0.33 eV (12.1%) in 16 shifts between layers (with the right sign in 16 of the 16 of 0.3 eV or more) and 0.42 eV (42% of a typical shift of 1 eV) in 38 lines counted from another element's or from a metal's Fermi level. Our marks are 25% with nine right signs in ten for each of the first two groups, and 0.5 eV for the third. By those, the first misses. Without GeO₂'s values, whose miss led us to change Ge's PAW file, the first group was 0.29 eV (26.6%) off, and the first misses. 49 more measured values have no calculated one. A measured peak's assignment to a bonding is itself often inferred, and some were measured on another shell, as Ga's and Ge's 3d. Of the shifts in the first two groups, Si's 36 were 0.20 eV (10.8%) off. As a test of the frozen core, HSE06's shifts between gas molecules were set against all-electron ΔSCF in PySCF: Si 2p was, on average over 5 shifts, 0.26 eV (12%) too large. Each value is one atom's, in one small model, and atoms of one bonding differ by a few tenths of an eV in a glass. The core is frozen but for the hole."], "members": [{"member": "a vacancy of O (built at O149), 1.8 Å into the amorphous SiO₂ from interface 1: Si71, 2.7 Å from the defect's centre, with bonds to four O", "note": "With the defect in charge +2, the whole sheet has slid along the film, as only so small a cell allows.", "HSE06": 2.31, "r²SCAN": 2.27, "PBEsol": 2.21}, {"member": "a vacancy of O (built at O149), 1.8 Å into the amorphous SiO₂ from interface 1: Si75, 2.6 Å from the defect's centre, with bonds to three O and one S", "note": "With the defect in charge +2, the whole sheet has slid along the film, as only so small a cell allows."}, {"member": "a vacancy of O (built at O106), 2.7 Å into the amorphous SiO₂ from interface 1: Si67, 3.4 Å from the defect's centre, with bonds to four O", "note": "With the defect in charge +2, Si67 lies 1.8 Å from its own site in the clean stack; in a cell of twice the area, where it may have relaxed to another form, the potential at these atoms differs by up to 0.46 eV in our DFT code's HSE06. Going by the potential at this atom in our DFT code's HSE06, a cell of twice the area would add +0.21 eV to its line.", "HSE06": 1.82, "r²SCAN": 1.79, "PBEsol": 1.7}, {"member": "a vacancy of O (built at O106), 2.7 Å into the amorphous SiO₂ from interface 1: Si71, 2.3 Å from the defect's centre, with bonds to four O", "note": "With the defect in charge +2, Si67 lies 1.8 Å from its own site in the clean stack; in a cell of twice the area, where it may have relaxed to another form, the potential at these atoms differs by up to 0.46 eV in our DFT code's HSE06. Going by the potential at this atom in our DFT code's HSE06, a cell of twice the area would add +0.46 eV to its line."}]}]}